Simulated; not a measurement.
{"formula": "TlGa(SeO4)2", "space_group": "C2/m", "property": "spin–orbit splittings at the band edges", "method": {"name": "r²SCAN with spin–orbit coupling", "program": "dft", "known_error": "In our tests on 11 semiconductors with no atom heavier than tellurium, r²SCAN's split-off energies were typically 5% under the measured ones (in Carrier and Wei, arXiv:cond-mat/0403409), while its gaps are usually too narrow, and its spin splittings have had only one test against measurement (Sakano et al., arXiv:1205.3005)."}, "notes": ["The bands, and so the gap, were made self-consistent with spin–orbit coupling, with no atom moved.", "The crystal has an inversion, which with time reversal keeps every level twofold, so no band's spins are split.", "Coordinates of k are in the reciprocal axes of the conventional cell.", "The remaining notes are on the crystal's structure and ground state.", "The gap in r²SCAN is typically 20 to 30% too narrow, by our tests."], "structure": {"cell": {"a": 8.254, "b": 5.38, "c": 8.275, "beta": 96.23}, "sites": [["Tl", "2a", 0, 0, 0], ["Ga", "2c", 0, 0, 0.5], ["Se", "4i", 0.3767, 0, 0.6899], ["O", "4i", 0.2359, 0, 0.5327], ["O", "4i", 0.3146, 0, 0.8684], ["O", "8j", 0.0053, 0.2523, 0.326]], "relaxed_in": "r²SCAN", "starting_structure": "a calculated one from the Alexandria database"}, "values": {"r²SCAN_gap_without_the_coupling_eV": 3.69, "r²SCAN_gap_with_the_coupling_eV": 3.67, "valence_top_at": "near k = (0, 0.46, 0.5)", "conduction_bottom_at": "zone-boundary point k = (0, 0, 0.5)", "valence_spin_splitting_meV": 0, "valence_spin_splitting_coefficient_α_eV_Å": 0, "conduction_spin_splitting_meV": 0, "conduction_spin_splitting_coefficient_α_eV_Å": 0}, "ground_state": {"method": "r²SCAN", "program": "dft", "energy_above_hull_meV_per_atom": 0, "magnetic_order": "none"}, "notes_on_the_results": {"notes": ["Without the coupling, neither edge is a threefold level that lies clear of the other bands, so no split-off energy is given."]}, "run_times": {"this_property": ["r²SCAN+SOC single point with band energies (12 atoms, 50 k-points, with a search for the band edges over many further k-points): 8 s on 16 vCPUs (AMD EPYC)."]}}